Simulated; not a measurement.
{"formula": "MnPt2O6", "space_group": "P-31m", "property": "electric field gradients and quadrupole couplings", "method": {"name": "r²SCAN", "program": "dft", "known_error": "In our tests on 74 crystals, none a known magnet or with a U, 83 quadrupole couplings lay typically 10% from the measured ones, but small ones can be far off, and in four salts with nearly degenerate d orbitals Fe's Mössbauer splittings were mostly 1.6 to 3 times too large."}, "notes": ["The gradients are for atoms at rest. Vzz is the tensor's principal value of largest size. A coupling is the size of eQVzz/h, for the isotope's tabulated quadrupole moment Q (Stone, IAEA, INDC(NDS)-0833, 2021).", "Spin–orbit coupling is left out, which can move the gradients at and beside Pt. In our tests it moved some heavy elements' by next to nothing, and Bi's in Bi₂Se₃ by over half.", "The gradients are those of the magnetic state, whose order, uneven filling of the orbitals or slight distortion can give a site a gradient or an asymmetry that the structure's symmetry forbids. Where it makes a site's atoms differ, the largest is given. An NQR line leaves out the hyperfine field of that order, which would split it.", "The remaining notes are on the crystal's structure and ground state.", "r²SCAN can choose the wrong magnetic order, or give one to a crystal that really has none."], "caution": "The crystal's structure or ground state is in some doubt; see the notes after the results.", "structure": {"cell": {"a": 5.068, "c": 4.08}, "sites": [["Mn", "1a", 0, 0, 0], ["Pt", "2d", "1/3", "2/3", 0.5], ["O", "6k", 0.3317, 0, 0.24]], "relaxed_in": "r²SCAN", "starting_structure": "a calculated one from the Alexandria database"}, "values": {"sites": {"Mn": {"Vzz_1e21_V_per_m2": 0.74, "asymmetry": 0.01, "Vzz_axis": "along c", "isotope": "55Mn", "quadrupole_coupling_size_MHz": 5.93, "highest_NQR_line_MHz": 1.78}, "Pt": {"Vzz_1e21_V_per_m2": null}, "O": {"Vzz_1e21_V_per_m2": -15.5, "asymmetry": 0.17, "isotope": "17O", "quadrupole_coupling_size_MHz": 9.59, "highest_NQR_line_MHz": 2.86}}}, "ground_state": {"method": "r²SCAN", "program": "dft", "energy_above_hull_meV_per_atom": 150, "magnetic_order": "antiferromagnetic"}, "notes_on_the_results": {"notes": ["In 10²¹ V/m², Vzz comes out as +1.98 (asymmetry 0.11) at Pt. That isn't given as a value, since it's what is left of large parts that cancel, on which our codes have disagreed.", "By Löwdin's projections, Mn's d orbitals hold 5.02 electrons, and dxy + dx²−y² − (dxz + dyz)/2 − dz² is −0.08, with z along the axis of Vzz. These counts move charge from anions to cations, so they compare only between sites with like neighbours, and to about 0.03 electron. A positive imbalance makes Vzz more positive, but uneven p orbitals, which aren't counted, often outweigh it.", "The remaining notes are on the crystal's structure and ground state.", "A non-collinear magnetic order, of which none was calculated, is likely to be lower.", "Without a U, the gap in r²SCAN of a compound with moments on an open d shell can be several times too narrow."]}, "run_times": {"this_property": ["r²SCAN single point with electric field gradients (18 atoms, 324 k-points, spin-polarised): 25 s on 16 vCPUs (AMD EPYC).", "r²SCAN single point (18 atoms, 324 k-points, spin-polarised): 25 s on 16 vCPUs (AMD EPYC).", "Together these used 13 vCPU-minutes."]}}